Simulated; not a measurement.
{"formula": "Ra2CoReO6", "space_group": "Fm-3m", "property": "magnetic ground state among collinear orders", "method": {"name": "r²SCAN+U (U = 2.3 eV on Co)", "program": "dft", "known_error": "On oxides and halides with a U in our tests, it told rightly whether a magnet has a net moment or is an antiferromagnet in 158 of 184, missed measured ordered moments by 0.3 μB on average, and gave an order to 10 of 11 that really have none."}, "notes": ["The moments are spins alone, and a site's is that within a sphere whose radius is about 0.4 of its atom's shortest bond. That holds only a third to three quarters of a 4d or 5d ion's spin.", "The values with spin–orbit coupling rest on a further run, with no atom moved and the spins started along c. All the others leave it out.", "Nearly all the compounds of Ra from which the hull is built are copies of like elements' compounds, so a missing competing phase is likelier than usual.", "The ground state's two gaps alone don't show whether spin–orbit coupling has inverted the bands.", "The magnetic orders were compared without spin–orbit coupling, which is strong on Re, and can change which is lowest."], "caution": "Some of these results are doubtful; see the notes after them.", "values": {"magnetic_order": "ferrimagnetic", "kind_of_order_is_decided_in_this_method": true, "net_moment_μB_per_formula_unit": 2.0, "magnetisation_T": 0.17, "site_moments_μB": {"Co": 2.61, "Re": -0.4}, "with_spin_orbit": {"sizes_of_spin_moments_μB": {"Co": 2.61, "Re": 0.39}, "net_spin_moment_μB_per_formula_unit": 2.04}, "without_it_on_the_same_k_points": {"sizes_of_spin_moments_μB": {"Co": 2.61, "Re": 0.4}, "net_spin_moment_μB_per_formula_unit": 2.0}, "list_of_orders": [{"order": "parallel spins on Co with Re opposed", "energy_meV_per_magnetic_atom": 0}, {"order": "spins opposed in 1/4 of the Co–Co pairs at 5.81 Å", "energy_meV_per_magnetic_atom": 17.9}, {"order": "spins opposed in half of the Co–Co pairs at 5.81 Å", "energy_meV_per_magnetic_atom": 36}, {"order": "spins opposed in 2/3 of the Co–Co pairs at 5.81 Å", "energy_meV_per_magnetic_atom": 42}]}, "structure": {"cell": {"a": 8.218}, "sites": [["Ra", "8c", 0.25, 0.25, 0.25], ["Co", "4a", 0, 0, 0], ["Re", "4b", 0.5, 0.5, 0.5], ["O", "24e", 0.265, 0, 0]], "relaxed_in": "r²SCAN+U (U = 2.3 eV on Co)", "starting_structure": "a guess, made by putting other elements into another crystal's structure, with its cell estimated from like compounds, by learned potentials and a fit to DFT's volumes"}, "ground_state": {"method": "r²SCAN+U", "program": "dft", "energy_above_hull_meV_per_atom": 31}, "notes_on_the_results": {"notes": ["By their coarse meshes of k-points, the list's energies can be several meV off.", "The lowest calculated mixture of competing phases rests on the fitted energy of Co, with which that metal's compounds are usually off by 0.1 eV for each of its atoms, and seldom by over 0.3. Alloys and other metal-rich compounds of Co are left out in r²SCAN+U, and one of them might lower the mixture.", "The pairs that O bridges at over 140° are Co–O–Re at 4.11 Å (179°), all opposed.", "This is the lowest state found from ten collinear starts. The list's distances and energies, per Co, are from rougher runs with fewer k-points, on the structure relaxed from parallel spins. With the two compared states relaxed and with the full k-points, the best other state of short period whose large spins aren't parallel (spins opposed in half of the pairs at 5.81 Å) lies 34 meV per Co higher. An order that turns over less often, as with two layers up and two down, or unevenly, as with one spin in four, lies closer to parallel spins, at +18.8 meV per Co with the full k-points, but isn't counted as the best other state. The list leaves out further states, from +69 up.", "The electrons with a U may settle in several states, and this is the lowest that a search found in this cell. The orbitals with a U have less symmetry than the starting structure, and the atoms were free to follow. A run that starts from free atoms' orbitals, with high parallel spins, ends instead in another metallic state. Before DFT's relaxation, which may have begun from a structure that a learned potential had relaxed, that lies 35 meV per atom above the lowest state that a search of the orbitals finds.", "The crystal has moments on Re, which has no U, and in our tests on such compounds so narrow a gap in r²SCAN+U was typically a seventh of HSE06's."]}}